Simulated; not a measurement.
{"formula": "Rb3PuF6", "space_group": "C2", "property": "orbital make-up of the electronic states", "method": {"name": "r²SCAN+U (U = 1 eV on Pu), with Löwdin's projections of the states", "program": "dft", "known_error": "We haven't tested it with a U on an f shell, and without a U another choice of orbitals often changes a share by 10 to 60% of itself, and typically moves a centre by 0.1 eV, or by 0.3 for an early metal's d and 0.7 for a metal's p."}, "notes": ["The DFT code projects the states on free atoms' orbitals, made orthogonal by Löwdin's method, and our own script averages over energy, so counts and shares are approximate.", "A shell's centre is the mean energy of the middle 80% of its filled states, over all its element's atoms, and its marks are the means around their 10% and 90% points. Its count includes its share of the bonds, so a formally empty shell has one too.", "What a shell has below the lowest energy that is counted, as in the 2s bands of N, O and F, is left out, so its count can be short.", "Energies are from the valence-band top, and states are counted down to −12 eV, or −17 for Rb 4p. A shell may have gaps between its marks, so its centre is a mean and needn't be a level. Weight in a distant band can pull a mark far out, and the centre too.", "The U lowers the filled states of the shell that it acts on and raises the empty ones, so these figures depend on its size.", "In reality the 5f states of Pu are much changed by spin–orbit coupling and by correlation, which are left out, so their figures are only a rough guide.", "The shares of the highest filled and the lowest empty state are means over any states that are degenerate with them. Those within 0.3 eV can differ, since a flatter band nearby can outweigh that state.", "The rest of the states lies in shells that aren't named, such as most elements' outer s, or in no orbital, as between the atoms. At the lowest empty state it is so large that the named shells are a poor description. Most metals' empty p shells aren't projected on, so their neighbours' counts and shares take in part of that weight.", "The d shell of Pu is wide enough to take in part of the neighbours' states, so its weight in the filled states can be too high.", "These states are calculated without spin–orbit coupling, which would split Rb 4p.", "The remaining notes are on the crystal's structure and ground state.", "With spin–orbit coupling a gap in r²SCAN+U is usually too narrow, so it needn't be nearer the real one than the gap without.", "r²SCAN+U can choose the wrong magnetic order, or give one to a crystal that really has none."], "caution": "The crystal's structure or ground state is in some doubt; see the notes after the results.", "structure": {"cell": {"a": 11.655, "b": 6.769, "c": 6.821, "beta": 125.26}, "sites": [["Rb", "2a", 0, 0, 0], ["Rb", "4c", 0.249, 0.9785, 0.7273], ["Pu", "2b", 0, 0.5044, 0.5], ["F", "4c", 0.0719, 0.2628, 0.3616], ["F", "4c", 0.0751, 0.7204, 0.3397], ["F", "4c", 0.2206, 0.5719, 0.8458]], "relaxed_in": "r²SCAN+U (U = 1 eV on Pu)", "starting_structure": "a calculated one from the Alexandria database"}, "values": {"filled_shells": {"Rb 4p": {"electrons_per_atom": 6.0, "centre_eV": -11.23, "lower_mark_eV": -11.5, "upper_mark_eV": -10.9}, "Pu 6d": {"electrons_per_atom": 1.0, "centre_eV": -5.54, "lower_mark_eV": -7.4, "upper_mark_eV": -5.2}, "Pu 5f": {"electrons_per_atom": 5.2, "centre_eV": -0.45, "lower_mark_eV": -2.9, "upper_mark_eV": 0.0}, "F 2p": {"electrons_per_atom": 5.7, "centre_eV": -5.02, "lower_mark_eV": -5.7, "upper_mark_eV": -4.5}}, "shares_within_0.3_eV_of_the_valence_band_top_percent": {"Pu 5f": 96, "F 2p": 3, "the rest": 1}, "shares_within_0.3_eV_of_the_conduction_band_bottom_percent": {"Pu 5f": 91, "F 2p": 5, "the rest": 4}, "shares_of_the_highest_filled_state_percent": {"Pu 5f": 98, "F 2p": 1}, "shares_of_the_lowest_empty_state_percent": {"Pu 5f": 27, "F 2p": 2, "Pu 6d": 1, "the rest": 70}, "other_spins_edge_below_the_valence_band_top_eV": 4.39, "other_spins_edge_above_the_conduction_band_bottom_eV": 0.17, "top_and_bottom_have_opposite_spins": false}, "ground_state": {"method": "r²SCAN+U", "program": "dft", "energy_above_hull_meV_per_atom": 37, "magnetic_order": "ferromagnetic", "kind_of_order_is_decided_in_this_method": false}, "notes_on_the_results": {"notes": ["The highest energy at which Rb 4p holds most of the states is −10.86 eV, and the next band begins 4.85 eV above that.", "The remaining notes are on the crystal's structure and ground state.", "Another structure of this formula, one from Alexandria in space group P2_1/c, lies 5 meV per atom below the crystal.", "The ground state's moments on plutonium are the spins alone, without the orbital moments that spin–orbit coupling brings. The real moments on plutonium, and their order, may be quite different, or they may vanish.", "The magnetic order is undecided, since the lowest states are too close to rank with confidence.", "The gap depends on the order: in r²SCAN+U and on the same k-points, another state, with opposed spins and no net moment, has a gap that is 0.06 eV wider.", "The electrons with a U may settle in several states, and this is the lowest that a search found in this cell."]}, "run_times": {"this_property": ["r²SCAN+U single point with density of states (10 atoms, 5×5×5 k-mesh, 12×12×12 k-mesh for the density of states, spin-polarised): 2.5 min on 16 vCPUs (Intel Xeon)."]}}